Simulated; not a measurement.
{"title": "H₂O breaking the Si–N back bond of (*N)₃Si(OH), with a second H₂O as the proton's relay, on amorphous Si₃N₄ with 4.3 NH₂ and 4.3 NH per nm², at site 1", "sort": "cleavage of a back bond", "process": "chemical etching, by neutral molecules or atoms in a vacuum, with no ions, light or solvent", "equation": "(*N)₃Si(OH) + H₂O(g) + H₂O(g) → (*N)₂Si(OH)₂ + *NH + H₂O(g)", "notation": "A star marks an atom that is bound to the rest of the solid, a dot a dangling bond, and (g) one molecule or atom in the gas.", "surface": "amorphous Si₃N₄ with 4.3 NH₂ and 4.3 NH per nm². On the reacting Si atom, OH took the place of NH₂. The values are those of this slab's site 1 alone, and a glass's other sites can differ widely, even with the same formula.", "molecules": ["H₂O, water"], "series": [{"series": "A molecule breaks one of a surface atom's bonds (the etchant: H₂O; the surface: amorphous Si₃N₄ with 4.3 NH₂ and 4.3 NH per nm²; the site: 1; the bond: to *N (a back bond); the atom's end groups: (OH); the atom's bonds to the solid: 3)", "what_changes": "the proton's relay", "here": "H₂O"}, {"series": "A molecule breaks one of a surface atom's bonds (the etchant: H₂O; the proton's relay: H₂O; the atom's end groups: (OH); the atom's bonds to the solid: 3; the kind of bond: one to the solid)", "what_changes": "the surface and its site, and where an atom has unlike bonds the one that breaks", "here": "amorphous Si₃N₄ with 4.3 NH₂ and 4.3 NH per nm²; site 1; (*N)₃Si(OH); bond to *N (a back bond)"}, {"series": "A molecule breaks one of a surface atom's bonds (the etchant: H₂O; the proton's relay: H₂O; the surface: amorphous Si₃N₄ with 4.3 NH₂ and 4.3 NH per nm²; the site: 1; the atom's end groups at first: (OH); the kind of bond: one to the solid; the earlier steps' gas: H₂O)", "what_changes": "the number of earlier steps on that atom", "here": "0, (*N)₃Si(OH), bond to *N (a back bond)"}], "method": {"slab": "The slab was cut from a glass that learned NEP potentials quenched from the melt, and that r²SCAN+rVV10 relaxed to zero stress. Its lower part is held, and the cut bonds there are capped with H. The learned PET-MAD-S 1.6 annealed both the glass and the slab's top, and r²SCAN+rVV10 then chose among several forms. For this record DFT relaxed all but the 39 held atoms of the slab's 104 (Si₃₁N₄₅H₂₇O), in a periodic cell of 10.73 by 10.87 Å at 87° (1.16 nm²) that is 25 Å high. The cell's sides and the held atoms' places were set beforehand, with our DFT code, another plane-wave PAW code.", "dft": "Plane-wave PAW DFT in VASP 6.6.1, with a cutoff of 500 eV, the Γ point alone, Gaussian smearing of 0.01 eV and a dipole correction. Each gas is one molecule in a box, at the same cutoff. The PAW datasets are VASP's H_GW, N_GW_new, O_GW_new and Si, whose projectors are applied in real space on slabs. Structures were converged on r²SCAN+rVV10's own forces, to 0.03 eV/Å unless a doubt says otherwise, by our optimiser, in which a learned potential only chooses the next point. Each energy is then a single point from a fresh start, with its total moment held at a whole number. Where a closed shell on a slab had orbitals that polarise easily, or a narrow gap, a start with opposed moments was tried too, and a triplet if that won, if the gap was narrow or, in r²SCAN+rVV10, if one atom had filled and empty levels close together. A molecule with a small gap was tried at other total moments. Other methods began from r²SCAN+rVV10's moments, and on a slab kept an open shell's total. The lowest state is given, and that search can miss a lower one. The values in HSE06-D3(BJ), rev-vdW-DF2 and RPBE are such single points on r²SCAN+rVV10's structures, and not those methods' own minima or saddles. RPBE has no dispersion term, so can put a state that dispersion binds, as it does a large adsorbed molecule, far too high. Short launches in RPBE start each run, seed its spins, and print the charges of r²SCAN+rVV10's orbitals, which they then hold still. Their energies and forces, of which VASP can warn, aren't used. HSE06's exact exchange is on VASP's coarser grid (PRECFOCK = Fast), which by an estimate puts about 1% of such cases off by 0.02 to 0.05 eV, or over 10% of a small value.", "search": "Paths were searched with the potential PET-MAD (PET-MAD-S 1.6, learned from r²SCAN without spin), with D3(BJ) added. From 3 choices of reacting atoms it relaxed 179 poses with the bonds half made, tried to climb from 26 of them to saddles, and drove the bonds from 16 other starts, and found 3 paths, repeats included. 4 of the lowest paths were then tried in DFT. The record gives one that runs downhill from the gas if there is one, and otherwise the lowest, preferring those without side reactions. Each saddle has a negative curvature in DFT, and was followed down on both sides. A lower path, or another reaction altogether, may exist. Any barrier between the gas and the path's start wasn't searched for in DFT. Beside those counts, a second search from 40 new starts, with another learned potential, offered DFT one further path. The lowest product was also sought by a second search, from new starts. Adsorbed forms were then sought again, by 236 relaxations on PET-MAD, this time also keeping those in which a proton passes to a base. DFT relaxed 1 of the new forms, which gave the adsorbed complex.", "zero_point_terms": "They are harmonic, from the vibrations of 14 atoms at and around the reacting bonds, with all the others held. DFT's are from central differences of 0.03 Å, which soften the turning of an X–H, so that a free H₂'s or HF's reads up to about 200i cm⁻¹. "}, "known_errors": ["Where 17 saddles from the same search were set against experiments, mostly for small molecules on silicon and metals, r²SCAN+rVV10's energy from the gas was off by 0.38 eV on average (70% of their mean size), and too low in 16. Against seven measured activation energies of eliminations from silanes, halodisilanes and germanes in the gas, r²SCAN+rVV10 with zero-point terms was off by 0.18 eV on average (8%), and missed our mark on the changes between like reactions (0.28 eV off, or about 100% of their mean size). On those molecules ωB97M-V (7%) and CCSD(T) (5%) met our marks. The highest step of one atom's removal didn't predict the measured activation energies of eight whole etches of Si and SiO₂, and missed our mark. Three of those, all by halogens or their atoms, had a stage for which no path to a stable product was found, and the other five were off by 0.8 eV on average (about 80%). These checks, and any counts of repeated searches, are from calculations in our DFT code, another code. The quickest 26 of 28 steps that were searched afresh in both codes had the same sort of outcome, though in one a search found only a part of the path. Their r²SCAN+rVV10 barriers and other energies differed by a mean 0.018 eV (under 2%), and by at most 0.05 eV but for two reaction energies (0.13 and 0.28 eV), whose searches probably found different products. The other 2 weren't compared.", "In a random 44 steps with a whole barrier, a harder search from another seed moved that by a mean 0.04 eV (3%), and lowered no highest saddle by over 0.05 eV, but in two it found only a barrier 0.3 or 0.5 eV (5 or 48%) higher. Of eight with a partial or stray path, it lowered one by 1.05 eV (75% of those barriers' mean). Of 11 with no barrier, it gave a saddle in one. ", "Energies are electronic ones, extrapolated to no smearing, with no zero-point, thermal or entropy terms and no spin–orbit coupling. They hold for this slab and coverage, and the slab's size wasn't varied for this case.", "A lower adsorbed form may still lie nearby. "], "doubts": ["This is one patch of 1.2 nm² of one glass, whose sites differ from each other and from other patches'. Its top has tetrahedra that share an edge, which may be unusually reactive.", "Some of these results are doubtful; see the notes after them."], "reacting_bonds": {"mechanism_searched": "The reacting Si atom gains OH, and the N atom from which it parts gains H. The proton goes by way of a second H₂O, which takes it and gives up one of its own.", "site_and_mechanism": "by a relay", "bonds_to_form": ["Si71–O105", "O108–H106", "N70–H109"], "bonds_to_break": ["O105–H106", "O108–H109", "Si71–N70"]}, "outcome": "One saddle was found on the path.", "values": [{"quantity": "barrier", "definition": "The energy of the saddle less that of the adsorbed complex. The path itself starts 1.15 eV above the latter, and no barrier between those two was calculated.", "eV": {"r²SCAN+rVV10": 1.64, "HSE06-D3(BJ)": 1.77, "rev-vdW-DF2": 1.59, "RPBE": 1.93}, "agreement": "The slab's 3 methods with dispersion span 0.18 eV, or 11% of r²SCAN+rVV10's value.", "zero_point_term_to_add_eV": {"r²SCAN+rVV10": -0.12}}, {"quantity": "saddle's energy from the gas", "definition": "The energy of the saddle less that of the reactants apart. It's negative where the saddle lies below the gas's level.", "eV": {"r²SCAN+rVV10": 0.18, "HSE06-D3(BJ)": 0.34, "rev-vdW-DF2": 0.21, "RPBE": 1.22}, "agreement": "The slab's 3 methods with dispersion agree on the sign, and span 0.16 eV, or 89% of r²SCAN+rVV10's value. RPBE, without dispersion, has the same sign as r²SCAN+rVV10.", "zero_point_term_to_add_eV": {"r²SCAN+rVV10": 0.1}}, {"quantity": "reverse barrier", "definition": "The energy of the saddle less that of the path's end.", "eV": {"r²SCAN+rVV10": 0.87, "HSE06-D3(BJ)": 0.92, "rev-vdW-DF2": 0.71, "RPBE": 0.77}, "agreement": "The slab's 3 methods with dispersion span 0.21 eV, or 24% of r²SCAN+rVV10's value.", "zero_point_term_to_add_eV": {"r²SCAN+rVV10": -0.12}}, {"quantity": "adsorption energy", "definition": "The energy of the adsorbed complex less that of the reactants apart. It's negative where the gas binds, before it reacts. Only places near the reacting sites were searched.", "eV": {"r²SCAN+rVV10": -1.46, "HSE06-D3(BJ)": -1.43, "rev-vdW-DF2": -1.39, "RPBE": -0.71}, "agreement": "The slab's 3 methods with dispersion agree on the sign, and span 0.07 eV, or 5% of r²SCAN+rVV10's value. RPBE, without dispersion, has the same sign as r²SCAN+rVV10.", "zero_point_term_to_add_eV": {"r²SCAN+rVV10": 0.22}}, {"quantity": "reaction energy", "definition": "The energy of the products apart less that of the reactants apart. It's negative where the step releases energy. The surface after was relaxed from this path's end, and may not be in its lowest form.", "eV": {"r²SCAN+rVV10": -0.14, "HSE06-D3(BJ)": -0.09, "rev-vdW-DF2": -0.01, "RPBE": 0.65}, "agreement": "The slab's 3 methods with dispersion agree on the sign, and span 0.13 eV, or 93% of r²SCAN+rVV10's value. RPBE, without dispersion, has the opposite sign to r²SCAN+rVV10.", "zero_point_term_to_add_eV": {"r²SCAN+rVV10": 0.16}}, {"quantity": "reaction energy to the lowest product found", "definition": "The same equation's energy, to the lowest product of a separate search over sites and conformers, which a learned potential proposed and DFT relaxed. No path to that product was calculated. This case's series take this value. Its route or site: by a relay. In it N58 is bonded to H109, Si61 and Si41; Si71 is bonded to O105, O103, N70 and N66; O105 is bonded to H107 and Si71; H109 is bonded to N58.", "eV": {"r²SCAN+rVV10": -1.72, "HSE06-D3(BJ)": -1.6, "rev-vdW-DF2": -1.52, "RPBE": -1.13}, "agreement": "The slab's 3 methods with dispersion agree on the sign, and span 0.20 eV, or 12% of r²SCAN+rVV10's value. RPBE, without dispersion, has the same sign as r²SCAN+rVV10."}, {"quantity": "reaction energy before anything leaves", "definition": "The energy of the path's end less that of the reactants apart.", "eV": {"r²SCAN+rVV10": -0.68, "HSE06-D3(BJ)": -0.57, "rev-vdW-DF2": -0.5, "RPBE": 0.45}, "agreement": "The slab's 3 methods with dispersion agree on the sign, and span 0.18 eV, or 26% of r²SCAN+rVV10's value. RPBE, without dispersion, has the opposite sign to r²SCAN+rVV10.", "zero_point_term_to_add_eV": {"r²SCAN+rVV10": 0.23}}, {"quantity": "desorption energy of what leaves", "definition": "The energy of the products apart less that of the path's end. It includes the surface's relaxation afterwards, and no barrier to it was searched for. In r²SCAN+rVV10 its surface after the step lies 1.57 eV above the lowest product found, so a better way to the gas may need up to that much less.", "eV": {"r²SCAN+rVV10": 0.54, "HSE06-D3(BJ)": 0.48, "rev-vdW-DF2": 0.5, "RPBE": 0.2}, "agreement": "The slab's 3 methods with dispersion agree on the sign, and span 0.06 eV, or 11% of r²SCAN+rVV10's value. RPBE, without dispersion, has the same sign as r²SCAN+rVV10.", "zero_point_term_to_add_eV": {"r²SCAN+rVV10": -0.07}}], "rate_constants": {"about": "log₁₀ of rates in s⁻¹ over one saddle at one site, by harmonic transition-state theory. Each takes its method's energies, and r²SCAN+rVV10's quantum vibrations of the atoms that the zero-point terms cover, with those under 50 cm⁻¹ raised to that. The spread is that of the methods with dispersion. It isn't the whole error, since tunnelling, other paths, anharmonic motion and the other atoms' entropy are left out. None is given where a barrier is too low for the theory, or from a molecule that the method binds by under 3kT. They haven't been checked against measurements, and aren't rates of growth or etching.", "tables": [{"of": "From the adsorbed complex over the saddle. The molecule can desorb instead, so this doesn't rank gases by how readily they react.", "rates": [{"celsius": 25, "log10_per_second": {"r²SCAN+rVV10": -13.8, "HSE06-D3(BJ)": -16.0, "rev-vdW-DF2": -13.0, "RPBE": -18.7}, "spread_in_decades": 3.0}, {"celsius": 250, "log10_per_second": {"r²SCAN+rVV10": -3.0, "HSE06-D3(BJ)": -4.2, "rev-vdW-DF2": -2.6, "RPBE": -5.8}, "spread_in_decades": 1.6}, {"celsius": 600, "log10_per_second": {"r²SCAN+rVV10": 2.7, "HSE06-D3(BJ)": 1.9, "rev-vdW-DF2": 3.0, "RPBE": 1.0}, "spread_in_decades": 1.1}]}, {"of": "Backwards from the path's end over the saddle. The molecule can desorb instead, so this doesn't rank gases by how readily they react.", "rates": [{"celsius": 25, "log10_per_second": {"r²SCAN+rVV10": -0.6, "HSE06-D3(BJ)": -1.5, "rev-vdW-DF2": 2.0, "RPBE": 1.1}, "spread_in_decades": 3.5}, {"celsius": 250, "log10_per_second": {"r²SCAN+rVV10": 4.6, "HSE06-D3(BJ)": 4.1, "rev-vdW-DF2": 6.1, "RPBE": null}, "spread_in_decades": 2.0}, {"celsius": 600, "log10_per_second": {"r²SCAN+rVV10": 7.4, "HSE06-D3(BJ)": 7.1, "rev-vdW-DF2": 8.2, "RPBE": null}, "spread_in_decades": 1.1}]}]}, "notes": ["Where two minima follow each other on the path, the saddle between them wasn't located. They can differ in conformation or in bonding.", "Si71–N70 parted between intermediate 1 and the path's end, along a rough scan that rose by 0.01 eV at most and stayed below the highest saddle."], "states": {"about": "All of these are r²SCAN+rVV10's, unless a key names another method. An atom's number is its place in the cell, and a bonded neighbour is any atom within about 1.3 times the sum of the covalent radii, which at a saddle can be a mere contact. Energies count from the surface before the step, with any arriving gas far away. An imaginary wavenumber is from DFT's curvature along a direction that the optimiser's model gave, so its size is roughly a lower limit. Stiff vibrations are the harmonic ones above 1300 cm⁻¹, of the atoms around the reacting bonds alone. A slab's gap and edges are those of the whole thin slab at its k-points, surface states and underside included, so they aren't the material's own. Where a molecule has no bound empty level, its LUMO is a state of its box. The dipole is the whole cell's, and is positive where its positive end is on top. Bader's charges are from VASP's smooth valence density, in basins that critic2 found, and in tests lay up to 0.23 e from those of our DFT code (about 6% of Si's, and 10% of H's). ", "in_order": [{"state": "the surface before the step", "is": "a minimum", "lengths_Å": {"Si71–N70": 1.78}, "stiff_vibrations_per_cm": [3822], "bonded_neighbours_Å": {"N70": "Si69 1.74, Si71 1.78, Si60 1.79", "Si71": "O103 1.65, N66 1.73, N70 1.78, N58 1.79"}, "bader_charges_e": {"N70": -2.3, "Si71": 3.09}, "gap_eV": {"r²SCAN+rVV10": 3.79, "HSE06-D3(BJ)": 4.4}, "band_edges_from_the_vacuum_eV": {"r²SCAN+rVV10": {"highest_filled": -4.58, "lowest_empty": -0.79}, "HSE06-D3(BJ)": {"highest_filled": -5.23, "lowest_empty": -0.84}}, "dipole_e_Å": 0.45}, {"state": "the first arriving gas", "is": "a molecule of H₂O", "lengths_Å": {"O105–H106": 0.96}, "stiff_vibrations_per_cm": [1629, 3778, 3882], "bonded_neighbours_Å": {"O105": "H106 0.96, H107 0.96", "H106": "O105 0.96"}, "bader_charges_e": {"O105": -1.25, "H106": 0.62}, "homo_lumo_gap_eV": {"r²SCAN+rVV10": 7.19, "HSE06-D3(BJ)": 7.95}}, {"state": "the second arriving gas", "is": "a molecule of H₂O", "lengths_Å": {"O108–H109": 0.96}, "stiff_vibrations_per_cm": [1629, 3778, 3882], "bonded_neighbours_Å": {"O108": "H109 0.96, H110 0.96", "H109": "O108 0.96"}, "bader_charges_e": {"O108": -1.25, "H109": 0.62}, "homo_lumo_gap_eV": {"r²SCAN+rVV10": 7.19, "HSE06-D3(BJ)": 7.95}}, {"state": "the adsorbed complex", "is": "a minimum off the path, the lowest that was found with the gas whole, which may lie at another site", "energy_eV": -1.46, "lengths_Å": {"O108–H106": 3.37, "O105–H106": 0.97, "O108–H109": 1.0, "H107–N72": 1.84, "H106–O103": 1.93}, "stiff_vibrations_per_cm": [1658, 1711, 3138, 3285, 3558, 3630, 3834], "bonded_neighbours_Å": {"N72": "H90 1.01, Si69 1.76, Si59 1.77", "O103": "H104 0.97, Si71 1.65", "O105": "H106 0.97, H107 0.99", "H106": "O105 0.97", "H107": "O105 0.99", "O108": "H110 0.96, H109 1.00", "H109": "O108 1.00"}, "bader_charges_e": {"N72": -1.95, "O103": -1.49, "O105": -1.33, "H106": 0.65, "H107": 0.65, "O108": -1.32, "H109": 0.69, "sum over the atoms from the gas": -0.04}, "gap_eV": {"r²SCAN+rVV10": 3.84, "HSE06-D3(BJ)": 4.53}, "dipole_e_Å": 0.18}, {"state": "the path's start", "is": "a minimum", "energy_eV": -0.31, "lengths_Å": {"Si71–O105": 1.81, "O108–H106": 1.71, "N70–H109": 5.13, "O105–H106": 0.99, "O108–H109": 0.96, "Si71–N70": 1.83}}, {"state": "the saddle", "is": "a saddle", "energy_eV": 0.18, "lengths_Å": {"Si71–O105": 1.77, "O108–H106": 1.19, "N70–H109": 1.44, "O105–H106": 1.25, "O108–H109": 1.13, "Si71–N70": 1.94}, "angles_deg": {"H106–O105–Si71": 100, "N70–Si71–O105": 106, "O105–H106–O108": 162, "H109–O108–H106": 93, "O108–H109–N70": 162, "Si71–N70–H109": 91}, "imaginary_wavenumber_per_cm": 921, "stiff_vibrations_per_cm": [1537, 1576, 1620, 1778, 3275, 3514, 3752], "bonded_neighbours_Å": {"N70": "Si69 1.76, Si60 1.80, Si71 1.94", "Si71": "O103 1.71, O105 1.77, N58 1.86, N66 1.91, N70 1.94", "O105": "H107 0.99, H106 1.25, Si71 1.77", "H106": "O108 1.19, O105 1.25", "O108": "H110 0.97, H109 1.13, H106 1.19", "H109": "O108 1.13"}, "bader_charges_e": {"N70": -2.2, "Si71": 3.1, "O105": -1.44, "H106": 0.66, "O108": -1.27, "H109": 0.61}, "gap_eV": {"r²SCAN+rVV10": 3.7, "HSE06-D3(BJ)": 4.36}, "dipole_e_Å": 0.34}, {"state": "intermediate 1", "is": "a minimum", "energy_eV": -0.45, "lengths_Å": {"Si71–O105": 1.68, "O108–H106": 0.98, "N70–H109": 1.03, "O105–H106": 1.87, "O108–H109": 2.0, "Si71–N70": 2.2}}, {"state": "the path's end", "is": "a minimum", "energy_eV": -0.68, "lengths_Å": {"Si71–O105": 1.65, "O108–H106": 0.97, "N70–H109": 1.01, "O105–H106": 2.02, "O108–H109": 2.86, "Si71–N70": 3.22}, "stiff_vibrations_per_cm": [1320, 1650, 2767, 3301, 3570, 3585, 3834], "bonded_neighbours_Å": {"N70": "H109 1.01, Si69 1.70, Si60 1.72", "Si71": "O103 1.62, O105 1.65, N58 1.76, N66 1.79", "O105": "H107 1.01, Si71 1.65", "H106": "O108 0.97", "O108": "H110 0.96, H106 0.97", "H109": "N70 1.01"}, "bader_charges_e": {"N70": -2.04, "Si71": 3.12, "O105": -1.5, "H106": 0.67, "O108": -1.32, "H109": 0.51}, "gap_eV": {"r²SCAN+rVV10": 3.89, "HSE06-D3(BJ)": 4.59}, "dipole_e_Å": 0.21}, {"state": "the surface after the step", "is": "a minimum", "lengths_Å": {"Si71–O105": 1.64, "N70–H109": 1.01, "Si71–N70": 3.25}, "stiff_vibrations_per_cm": [2928, 3333, 3556], "bonded_neighbours_Å": {"N70": "H109 1.01, Si69 1.70, Si60 1.72", "Si71": "O103 1.62, O105 1.64, N58 1.77, N66 1.79", "O105": "H107 1.00, Si71 1.64", "H109": "N70 1.01"}, "bader_charges_e": {"N70": -2.04, "Si71": 3.12, "O105": -1.5, "H109": 0.5}, "gap_eV": {"r²SCAN+rVV10": 3.88, "HSE06-D3(BJ)": 4.62}, "band_edges_from_the_vacuum_eV": {"r²SCAN+rVV10": {"highest_filled": -5.13, "lowest_empty": -1.25}, "HSE06-D3(BJ)": {"highest_filled": -5.79, "lowest_empty": -1.17}}, "dipole_e_Å": 0.07}, {"state": "the leaving gas", "is": "a molecule of H₂O", "lengths_Å": {"O108–H106": 0.96}, "stiff_vibrations_per_cm": [1631, 3781, 3884], "bonded_neighbours_Å": {"H106": "O108 0.96", "O108": "H106 0.96, H110 0.96"}, "bader_charges_e": {"H106": 0.62, "O108": -1.22}, "homo_lumo_gap_eV": {"r²SCAN+rVV10": 7.2, "HSE06-D3(BJ)": 7.96}}]}, "structures": {"about": "Positions in Å of the reacting groups and the atoms that hold them, with the vacuum along +z. The minima and saddles are r²SCAN+rVV10's. The slab is periodic in its plane, so two bonded atoms may be printed a cell apart.", "the path's start": "N58 0.31 12.26 12.24; Si60 4.36 10.71 12.29; N66 2.73 13.48 12.52; Si69 2.17 9.36 12.83; N70 2.96 10.81 13.36; Si71 1.74 12.17 13.47; O103 0.75 11.34 14.64; O105 1.91 13.35 14.83; H106 1.33 13.20 15.62; H107 1.98 14.41 14.59; O108 0.04 12.72 16.64; H109 0.30 12.33 17.48; H110 0.16 11.99 15.95", "the saddle": "N58 0.28 12.27 12.21; Si60 4.38 10.70 12.27; N66 2.69 13.47 12.49; Si69 2.17 9.33 12.83; N70 2.99 10.79 13.41; Si71 1.66 12.20 13.46; O103 0.71 11.35 14.60; O105 2.03 13.18 14.89; H106 2.74 12.38 15.54; H107 2.33 14.10 14.70; O108 3.33 11.40 15.85; H109 3.27 10.96 14.81; H110 2.65 10.91 16.33", "the path's end": "N58 0.07 12.39 12.29; Si60 4.52 10.59 12.22; N66 2.62 13.49 12.59; Si69 2.25 9.28 12.89; N70 3.45 10.29 13.54; Si71 1.31 12.69 13.51; O103 1.34 11.45 14.56; O105 1.08 13.81 14.70; H106 2.93 13.48 15.45; H107 1.43 14.74 14.54; O108 3.88 13.38 15.60; H109 3.22 10.93 14.28; H110 3.94 12.92 16.44"}, "notes_on_the_results": {"doubts": ["The path's start lies 1.15 eV above the adsorbed complex. No path up to it was converged, so a higher saddle may lie there."]}, "run_times": ["relaxations with the learned potential PET-MAD and D3(BJ) (104 atoms): 159 s on 8 vCPUs (AMD EPYC).", "r²SCAN+rVV10 relaxation in VASP, with the learned potential PET-MAD choosing the steps, 16 runs (104 to 110 atoms): 168 to 498 s each on 32 vCPUs (AMD EPYC, Intel Xeon).", "r²SCAN+rVV10 single point in VASP, after a rough start in RPBE, 19 runs (104 to 110 atoms): 169 to 343 s each on 32 vCPUs (AMD EPYC, Intel Xeon).", "search for the lowest product with the learned potential PET-MAD and D3(BJ), 2 runs (107 to 110 atoms): 479 to 537 s each on 16 vCPUs (AMD EPYC, Intel Xeon).", "search for the step's paths with the learned potential PET-MAD and D3(BJ) (110 atoms): 4,162 s on 16 vCPUs (AMD EPYC).", "starts for a second search with the learned potential PET-MAD and D3(BJ) (110 atoms): 345 s on 8 vCPUs (AMD EPYC).", "searches for saddles and their ends with a learned potential, and not DFT (110 atoms): 70 s on one shared H100.", "single points on a second search's paths with the learned potential PET-MAD and D3(BJ) (110 atoms): 141 s on 4 vCPUs (AMD EPYC).", "r²SCAN+rVV10 relaxation of a molecule in VASP, with the learned potential PET-MAD choosing the steps, 2 runs (3 atoms): 79 to 81 s each on 8 vCPUs (AMD EPYC).", "r²SCAN+rVV10 single point of a molecule in VASP, after a rough start in RPBE, 2 runs (3 atoms): 87 to 91 s each on 8 vCPUs (AMD EPYC).", "r²SCAN+rVV10 search for saddles and their ends in VASP, with the learned potential PET-MAD choosing the steps (110 atoms): 4,276 s on 32 vCPUs (AMD EPYC).", "first guesses at the step's saddles with the learned potential PET-MAD and D3(BJ) (107 atoms): 507 s on 16 vCPUs (AMD EPYC).", "relaxations with a learned potential, and not DFT (107 atoms): 72 s on one shared H100.", "checks of the proposed structures with the learned potential PET-MAD and D3(BJ) (107 atoms): 25 s on 8 vCPUs (AMD EPYC).", "rev-vdW-DF2 single point in VASP, after a rough start in RPBE, 7 runs (104 to 110 atoms): 114 to 166 s each on 16 vCPUs (AMD EPYC, Intel Xeon).", "RPBE single point in VASP, after a rough start in RPBE, 7 runs (104 to 110 atoms): 96 to 144 s each on 16 vCPUs (AMD EPYC, Intel Xeon).", "HSE06-D3(BJ) single point in VASP, after a rough start in RPBE, 7 runs (104 to 110 atoms): 158 to 229 s each on 32 vCPUs (AMD EPYC).", "rev-vdW-DF2 single point of a molecule in VASP, after a rough start in RPBE, 2 runs (3 atoms): 38 to 39 s each on 8 vCPUs (AMD EPYC, Intel Xeon).", "RPBE single point of a molecule in VASP, after a rough start in RPBE, 2 runs (3 atoms): 19 to 20 s each on 8 vCPUs (AMD EPYC, Intel Xeon).", "HSE06-D3(BJ) single point of a molecule in VASP, after a rough start in RPBE, 2 runs (3 atoms): 25 s each on 8 vCPUs (Intel Xeon).", "r²SCAN+rVV10 force constants by finite differences in VASP, 6 runs (104 to 110 atoms): 2,047 to 5,438 s each on 32 vCPUs (AMD EPYC).", "r²SCAN+rVV10 force constants by finite differences in VASP, 2 runs (3 atoms): 425 to 484 s each on 8 vCPUs (AMD EPYC, Intel Xeon).", "search for adsorbed complexes with the learned potential PET-MAD and D3(BJ), 2 runs (110 atoms): 1,004 to 1,055 s each on 16 vCPUs (AMD EPYC)."]}